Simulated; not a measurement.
{"material": "amorphous Ge₄₉Sb₁₅S₃₆", "nominal_atomic_percent": {"Ge": 49.0, "S": 36.0, "Sb": 15.0}, "how_its_cells_were_made": "A learned potential (a NEP) cooled 6 melts of about 100 atoms (starting temperature 1200 K) at 0.7 K/ps, under 0.3 GPa, and another, PET-MAD, annealed them. VASP, in r²SCAN+rVV10 without spin, then relaxed each glass's atoms and volume at 0 K. The melts were cooled under a load, which was chosen to bring six trial glasses near their measured densities. So fast a quench leaves more disorder than a real glass has, and the composition may really crystallise or unmix.", "cells": 6, "density": {"method": "The volume that VASP's r²SCAN+rVV10 gave after the learned potential's quench.", "known_error": "It was about 4% under the measured density in 32 chalcogenide glasses and films.", "g_per_cm3": 4.38}, "thermal_conductivity": {"method": "Calculated by the harmonic theory of Allen and Feldman, in r²SCAN+rVV10 without spin, by our plane-wave PAW DFT code. That relaxed each cell's atoms again at its volume, to 0.003 eV/Å, and found its force constants by perturbation theory, at 300 eV and Γ. They were interpolated to 4×4×4 wavevectors, with the long-ranged forces of the Born charges. Those forces are left out in cells 2, 3, 4, 5 and 6, and the levels there are smeared by 0.05 eV. A mode's diffusivity sums its couplings to the others by the heat flux, and we gave that sum's delta function a Gaussian's standard deviation of 0.48 to 0.53 meV, which is four spacings of the lower half of the modes. The modes have Bose–Einstein statistics, and the structure is frozen at every temperature. Anharmonicity, the long free paths of sound waves, any electrons' heat and a film's interfaces are left out.", "known_error": "It usually reads low, and it failed its check on changes. For about 35 chalcogenide glasses and films at room temperature, it gave a median of about 0.75 of the measured value, and 0.6 to 1.15 for eight in ten. Most bulk selenides read about 0.7, as did Ge₂Sb₂Te₅, the best-measured film, while one laboratory's films and two Te-rich glasses mostly read high. It followed the changes among bulk Ge–Ga–Se glasses, but among like tellurides it did worse than assuming none. Other temperatures are unchecked, and many such glasses soften or crystallise below 600 K.", "numerical_tests": "In tests on about ten chalcogenide cells, another k-point moved the value at 300 K by up to 4%, and the recommended 500 eV by about 1% at most. Leaving out the Born charges' forces lowered it by 2 to 6%. VASP's force constants, with our own sum, gave 7% more in one cell. Twice the atoms moved GeSe₂'s by −1 ± 3%.", "at_300_k_w_per_m_k": 0.223, "its_standard_error_over_the_cells": 0.006, "by_cell_at_300_k_w_per_m_k": {"1": 0.23, "2": 0.218, "3": 0.217, "4": 0.228, "5": 0.245, "6": 0.203}, "thermal_diffusivity_at_300_k_mm2_per_s": 0.144, "by_temperature_w_per_m_k": {"100 K": 0.191, "150 K": 0.209, "200 K": 0.217, "250 K": 0.221, "300 K": 0.223, "400 K": 0.226, "500 K": 0.227, "600 K": 0.228}, "notes_on_the_results": {"cautions": ["Cell 2: Its response to a field was very uneven, or off by over 10% by the program's estimate, so it was run again without the field.", "Cell 5: Its response to a field was very uneven, or off by over 10% by the program's estimate, so it was run again without the field."]}}, "minimum_thermal_conductivity": {"method": "Cahill and Pohl's formula, for comparison, with the speeds of sound from Voigt's averages of VASP's r²SCAN+rVV10 elastic constants. For those a learned potential proposed how the ions follow a strain.", "known_error": "It reads high. For about 35 chalcogenides, the value at 300 K was a median 1.3 times the measured one, and 1.1 to 2.1 for eight in ten. Such cells' Young's moduli average about 14% under the measured ones, so the speeds are probably a little low.", "longitudinal_and_transverse_speeds_km_per_s": [3.44, 1.97], "at_300_k_w_per_m_k": 0.47, "at_high_temperature_w_per_m_k": 0.48}, "thermodynamics": {"method": "Our harmonic sums over the same r²SCAN+rVV10 modes of our DFT code, at constant volume.", "known_error": "They weren't checked against measurements. They leave out anharmonicity, expansion, the glass transition and the configurational entropy.", "heat_capacity_j_per_g_k": {"100 K": 0.235, "150 K": 0.294, "200 K": 0.325, "250 K": 0.343, "300 K": 0.354, "400 K": 0.365, "500 K": 0.371, "600 K": 0.374}, "vibrational_entropy_at_300_k_j_per_k_and_mole_of_atoms": 35.3, "zero_point_energy_mev_per_atom": 32.7}, "vibrations": {"method": "Our sums over the same harmonic r²SCAN+rVV10 modes and Allen–Feldman diffusivities of our DFT code, with the cells pooled. A participation ratio is 1 where all atoms share a mode's energy equally.", "known_error": "They weren't checked against measurements. In four cells of various glasses, VASP's wavenumbers agreed within about 5 cm⁻¹ (root mean square). So small a cell describes the lowest band poorly, and overstates a localised mode's participation ratio.", "columns": ["per cent of the modes", "their mean diffusivity in mm²/s", "per cent of the conductivity at 300 K", "their mean participation ratio at Γ", "per cent of the infrared intensity at Γ, by the Born charges of cell 1"], "by_wavenumber_per_cm": {"0 to 50": [8.1, 0.452, 27.4, 0.38, 1.1], "50 to 100": [22.6, 0.243, 40.6, 0.45, 4.8], "100 to 150": [18.0, 0.137, 18.0, 0.36, 7.9], "150 to 200": [13.0, 0.065, 6.0, 0.26, 6.3], "200 to 250": [10.9, 0.04, 3.0, 0.15, 15.9], "250 to 300": [11.2, 0.038, 2.8, 0.14, 30.1], "300 to 350": [9.7, 0.029, 1.8, 0.1, 23.0], "350 to 400": [6.3, 0.013, 0.5, 0.06, 10.9], "400 to 450": [0.3, 0.001, 0.0, 0.03, 0.0]}}, "run_times": ["r²SCAN+rVV10 relaxation, perturbation theory with a field and Allen–Feldman sums in our DFT code, 3 runs (97 to 103 atoms): 585 to 650 s each on 16 vCPUs (AMD EPYC).", "r²SCAN+rVV10 relaxation, perturbation theory and Allen–Feldman sums in our DFT code, 5 runs (97 to 103 atoms): 521 to 723 s each on 16 vCPUs (AMD EPYC)."]}